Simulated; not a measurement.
{"formula": "AgMn(SeO4)2", "space_group": "C2/m", "property": "band gap", "method": {"name": "HSE06, without phonons or spin–orbit coupling", "program": "dft", "known_error": "In our tests on 44 magnetic insulators of 3d metals, HSE06 missed the measured gap, mostly an edge of absorption, by 0.7 eV on average, and was usually too wide."}, "notes": ["Whether the gap is direct is judged in the zone of the magnetic cell, which is twice as large as the crystal's primitive cell and folds its bands.", "The remaining notes are on the crystal's structure and ground state.", "r²SCAN can choose the wrong magnetic order, or give one to a crystal that really has none."], "structure": {"cell": {"a": 7.993, "b": 5.551, "c": 7.284, "beta": 93.92}, "sites": [["Ag", "2a", 0, 0, 0], ["Mn", "2c", 0, 0, 0.5], ["Se", "4i", 0.3682, 0, 0.7259], ["O", "4i", 0.2342, 0, 0.5383], ["O", "4i", 0.2853, 0, 0.9217], ["O", "8j", 0.0136, 0.2566, 0.2935]], "relaxed_in": "r²SCAN", "starting_structure": "a calculated one, made by putting other elements into a structure from the Materials Project or the Crystallography Open Database and relaxing it with the learned potential PET-OMat"}, "values": {"band_gap_eV": 2.06, "gap_type": "indirect", "least_direct_gap_eV": 2.09}, "ground_state": {"method": "r²SCAN", "program": "dft", "energy_above_hull_meV_per_atom": 67, "band_gap_eV": 0.65, "magnetic_order": "antiferromagnetic"}, "run_times": {"this_property": ["HSE06 single point with band energies (24 atoms, 32 k-points, bands at 5 k-points, spin-polarised): 2.1 min on 16 vCPUs (AMD EPYC)."]}}